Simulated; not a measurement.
{"formula": "Ho2HgO4", "space_group": "C2/m", "property": "elastic stiffness", "method": {"name": "r²SCAN, from the stresses under strains of about 1% with the atoms relaxed, at 0 K", "program": "our DFT code", "known_error": "In our tests of r²SCAN on semiconductors and insulators without moments, the bulk modulus was typically 6% from the measured one (167 crystals), and the shear modulus 4%, mostly too high (57)."}, "notes": ["The constants are the independent ones, in Voigt's notation, with x along a and y in the plane of a and b.", "The first three moduli are a polycrystal's, as Hill's means of Reuss's and Voigt's bounds, and they give the sound speeds and the Debye temperature. The hydrostatic bulk modulus is a single crystal's, in the limit of zero pressure. The minimum conductivity is Cahill's estimate of what vibrations alone would carry in the same solid fully disordered, at high temperature, and isn't the crystal's.", "An elastically stable crystal can still have unstable vibrations.", "With 4f held in the core, any softening from those electrons' order or their response to a strain is left out. In our tests on 19 such crystals of trivalent lanthanides, eight of them elements, the bulk modulus was typically 4% from the measured one.", "The values leave out spin–orbit coupling.", "The remaining notes are on the crystal's structure and ground state.", "Ho is calculated as trivalent, with its 4f electrons held in the core, so their moment and levels are left out. Its PAW file is pslibrary's, regenerated with an added f projector that was set by agreement with VASP.", "The gap in r²SCAN is usually too narrow, but the 4f levels that are left out, above all Pr's and Tb's, can really lie inside a wide gap, and make the real one narrower still.", "The ground state's values with spin–orbit coupling are our DFT code's without it, plus the changes that VASP finds in r²SCAN, since our DFT code can't add it with our PAW files that hold 4f electrons in the core."], "structure": {"cell": {"a": 13.477, "b": 3.58, "c": 10.008, "beta": 122.64}, "sites": [["Ho", "4i", 0.1188, 0, 0.4617], ["Ho", "4i", 0.3401, 0, 0.1993], ["Hg", "4i", 0.3869, 0, 0.8387], ["O", "4i", 0.0825, 0, 0.6526], ["O", "4i", 0.2669, 0, 0.3872], ["O", "4i", 0.298, 0, 0.946], ["O", "4i", 0.4653, 0, 0.7181]], "relaxed_in": "r²SCAN", "starting_structure": "a measured one from the Crystallography Open Database"}, "values": {"bulk_modulus_GPa": 129, "shear_modulus_GPa": 54.8, "young_modulus_GPa": 144, "poisson_ratio": 0.31, "elastically_stable": true, "elastic_constants_GPa": {"C11": 226, "C12": 108, "C13": 92.9, "C22": 197, "C23": 77.1, "C33": 220, "C44": 37.6, "C55": 59.4, "C66": 68.2, "C15": -36.1, "C25": -26.3, "C35": -2.4, "C46": -5.1}, "density_g_per_cm3": 9.71, "hydrostatic_bulk_modulus_GPa": 125, "bulk_modulus_bounds_GPa": [125, 133], "shear_modulus_bounds_GPa": [52.2, 57.4], "universal_anisotropy_index": 0.57, "bulk_over_shear_modulus": 2.35, "young_moduli_along_x_y_z_GPa": [143, 137, 171], "linear_compressibilities_along_x_y_z_per_TPa": [2.34, 3.22, 2.46], "longitudinal_sound_speed_km_per_s": 4.56, "transverse_sound_speed_km_per_s": 2.38, "mean_sound_speed_km_per_s": 2.66, "debye_temperature_K": 324, "minimum_lattice_thermal_conductivity_W_per_m_K": 0.87}, "ground_state": {"method": "r²SCAN", "program": "our DFT code", "energy_above_hull_meV_per_atom": 0, "magnetic_order_without_4f_moments": "none"}, "run_times": {"this_property": ["Our DFT code, r²SCAN relaxation in a fixed cell for the elastic constants, 9 runs (14 atoms, 108 k-points): from 11 s (4 steps) to 22 s (5 steps) on 16 vCPUs (AMD EPYC), summing to 2.6 min."]}}